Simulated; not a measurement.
{"formula": "Sr2Ru2As2N", "space_group": "C2/m", "property": "Bader charges", "method": {"name": "r²SCAN, with Bader's analysis of the density", "program": "our DFT code", "known_error": "In our tests on over 100 crystals, our DFT code's and VASP's mean charges of an element differed by 0.01 e in the median, and by about 0.3 e at most, in perchlorates, where our DFT code's match a calculation with all the electrons."}, "notes": ["A Bader charge is not an oxidation state: in a salt it's usually smaller, and in an alloy it also counts how the atoms share the space.", "Our own script averages the atoms' charges, and gives any maximum of the density on a bond between two like atoms of a non-metal or metalloid to those atoms.", "Electrons between the atoms, as in an electride, count as an atom's unless the density has a maximum there."], "structure": {"cell": {"a": 11.493, "b": 4.018, "c": 7.217, "beta": 123.75}, "sites": [["Sr", "4i", 0.4411, 0, 0.6969], ["Ru", "4i", 0.1826, 0, 0.0639], ["As", "4i", 0.1851, 0, 0.728], ["N", "2a", 0, 0, 0]], "relaxed_in": "r²SCAN", "starting_structure": "a calculated one from the Alexandria database"}, "values": {"mean_charges_e": {"Sr": 1.4, "Ru": 0.03, "As": -0.8, "N": -1.26}, "mean_basin_volumes_Å3": {"Sr": 18.3, "Ru": 18.7, "As": 25.5, "N": 13.4}}, "ground_state": {"method": "r²SCAN", "program": "our DFT code", "energy_above_hull_meV_per_atom": 0, "magnetic_order": "none"}, "run_times": {"this_property": ["Our DFT code, r²SCAN single point with Bader charges (7 atoms, 672 k-points): 13 s on 16 vCPUs (AMD EPYC)."]}}